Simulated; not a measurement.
{"formula": "Rb4SrNp3O12", "space_group": "Im-3m", "property": "effective masses", "method": {"name": "r²SCAN without spin–orbit coupling or phonons, as the bare bands' conductivity masses, averaged over each edge's carriers at 300 K", "program": "The DFT code and BoltzTraP2 26.3.1"}, "notes": ["The distance to the next band is the least at one k-point, among the states within 0.1 eV of the edge.", "The moments are held in their order, which a real crystal may have lost at 300 K. Another order, even of nearly the same energy, can halve or double a heavy mass.", "Values are capped at 50 mₑ. A heavier mass is only rough, and the interpolation's noise can make it far too light.", "The calculated cell is nearly 8 copies of a smaller one. That folds the bands, so the next band can be the same one, brought from another wavevector.", "In reality an actinide's 5f bands are much changed by spin–orbit coupling and by correlation, which are left out, so the figures for any edge that is made of them are only a rough guide.", "The remaining notes are on the crystal's structure and ground state.", "A partly filled 5f shell has several states in r²SCAN, and a calculation can end in one that is up to 0.1 eV per atom above the lowest, with another gap and another ranking of the magnetic orders.", "The ground state's moments on neptunium are the spins alone, without the orbital moments that spin–orbit coupling brings. The real moments on neptunium, and their order, may be quite different, or they may vanish.", "r²SCAN puts the filled 5f levels of neptunium too high and the empty ones too low, so the real gap may be much wider than r²SCAN's, as it was by 1.5 to 2 eV in our tests of three dioxides.", "With spin–orbit coupling a gap in r²SCAN is usually too narrow, so it needn't be nearer the real one than the gap without.", "r²SCAN can choose the wrong magnetic order, or give one to a crystal that really has none."], "caution": "Some of these results are doubtful; see the notes after them.", "values": {"electron_mass_mₑ": 3.2, "electron_density_of_states_mass_mₑ": 6.0, "effective_density_of_conduction_states_at_300_K_per_cm3": 3.7e+20, "distance_to_the_next_conduction_band_of_its_spin_eV": 0.0, "hole_mass_mₑ": "over 50", "hole_density_of_states_mass_mₑ": 47, "effective_density_of_valence_states_at_300_K_per_cm3": 8.2e+21, "distance_to_the_next_valence_band_of_its_spin_eV": 0.0}, "structure": {"cell": {"a": 8.711}, "sites": [["Rb", "8c", 0.25, 0.25, 0.25], ["Sr", "2a", 0, 0, 0], ["Np", "6b", 0, 0.5, 0.5], ["O", "12d", 0.25, 0, 0.5], ["O", "12e", 0.2811, 0, 0]], "relaxed_in": "r²SCAN", "starting_structure": "a calculated one from the Alexandria database"}, "ground_state": {"method": "r²SCAN", "program": "dft", "energy_above_hull_meV_per_atom": 0, "magnetic_order": "antiferromagnetic"}, "notes_on_the_results": {"notes": ["Three bands of one spin meet at the conduction bottom, to within 5 meV.", "Holes: 6700 mₑ in all directions. Their density-of-states mass, with all bands and valleys, is 47.3 mₑ. Two bands of one spin meet at the edge, to within 5 meV.", "The gap of these bands, 1.72 eV, is well under HSE06's, 3.54, so their edges may be other states than the real ones, or have other shapes.", "The remaining notes are on the crystal's structure and ground state.", "The ground state's band edges weren't searched for again with spin–orbit coupling, so its gap with that may be too wide."], "on_the_method": {"known_error": "We have no test on magnets or on bands as narrow as its electrons' and holes', whose masses depend strongly on the functional, and whose real carriers often hop as small polarons."}}, "run_times": {"this_property": ["r²SCAN single point with band energies, 8 runs (40 atoms, 54 k-points, spin-polarised): from 16 s (bands at 1 k-point) to 10 min (bands at 160 k-points) on 16 vCPUs, summing to 26 min.", "BoltzTraP2, band interpolation and Boltzmann transport (40 atoms, 24 bands, 65 irreducible k-points): 4 s on 4 vCPUs (AMD EPYC).", "Together these used 6.9 vCPU-hours."]}}